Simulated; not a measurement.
{"material": "amorphous Si₃₉Ge₃₁Te₃₀", "family": "selector and phase-change alloys", "design": {"base": "Ge", "second": "Si", "second_percent": 39, "third": "Te", "third_percent": 30, "fourth": null, "fourth_percent": 0}, "nominal_atomic_percent": {"Ge": 31.0, "Si": 39.0, "Te": 30.0}, "method": "One cell of this glass, which learned potentials quenched from the melt and DFT then relaxed. One cell's values scatter about the glass's. The melts were cooled under a load, which was chosen to bring six trial glasses near their measured densities. So fast a quench leaves more disorder than a real glass has, and the composition may really crystallise or unmix. VASP then calculated the cells in r²SCAN+rVV10 at one k-point, without spin. A cell counts as relaxed if no force is over 0.15 eV/Å. A learned potential proposes how the ions follow a strain or a field, and directions in which it slides are pinned. That can leave one cell's modulus a fifth too high. The moduli are Voigt's averages, an upper bound. Neighbours are counted within 0.4 Å of the sum of their covalent radii but not across four-membered rings, and their means are over the atoms. The mean bond length averages each kind of bond's median. The formation energy is from the elements' crystals and molecules, whose runs had their own cutoff and k-meshes, with no correction. The electrons' responses are plain r²SCAN's. The spectrum is of independent electrons on a finer mesh, with the empty bands raised by HSE06's shift. Tauc's line is fitted where α is 100,000 to 400,000 per cm. The index is at 1550 nm, from that spectrum alone. The index leaves out the defects' absorption, below the Tauc gap or under 0.25 eV in r²SCAN. A nearly gapless cell's index can be a fifth from the others'.", "check_against_measurements": {"summary": "Against measurements on chalcogenide films and glasses, this method's mean error, and its root-mean-square error in a change, were: density 3% low and 4% (32 cases, and 1 with no value); Young's modulus 14% low and 20% (32 cases); index 7% high and 11% (18 cases); dielectric constant κ 4% high and 24% (8 cases, and 2 with no value); Tauc gap 22% low and 29% (27 cases). Over amorphous materials of all sorts, they were 1% high and 2% for 50 bond lengths, and 1% high and 13% for 53 coordination numbers. Between like materials the Tauc gap did no better than predicting no change. There were too few cases to judge dielectric constant κ. No formation energy or thermal conductivity was compared.", "properties": {"density": {"bar": "met", "least_change_taken_as_resolved": "10%"}, "Young's modulus": {"bar": "missed, with an error in a change of 20%, against a bar of 13% and 44% for predicting no change", "least_change_taken_as_resolved": "22%"}, "refractive index": {"bar": "missed, with an error in a change of 11%, against a bar of 3.5% and 22% for predicting no change", "least_change_taken_as_resolved": "13%"}, "mean bond length": {"bar": "missed, with an error in a change of 2.7% among films, against a bar of 2% and 22% for predicting no change", "least_change_taken_as_resolved": "4%"}, "mean coordination number": {"bar": "missed, with an error in a change of 13% (15% among films), against a bar of 10% and 69% for predicting no change", "least_change_taken_as_resolved": "17%"}}, "failed": {"Tauc gap, between like materials": "an error in a change of 29%, against a bar of 9% and 24% for predicting no change"}}, "doubts": ["Its gap in r²SCAN is under 0.25 eV on the spectrum's finer mesh, and defect levels often inflate such a cell's ε∞, which here is 14.8."], "atoms_in_the_cell": {"Ge": 31, "Si": 39, "Te": 30}, "density_g_per_cm3": 4.351, "youngs_modulus_gpa": 47.438, "mean_coordination": 3.4, "mean_bond_length_angstrom": 2.484, "formation_energy_ev_per_atom": 0.133, "static_dielectric_constant": 18.352, "refractive_index": 4.225, "tauc_gap_ev": 0.569, "bulk_modulus_gpa": 29.733, "shear_modulus_gpa": 19.22, "electronic_dielectric_constant": 14.815, "hse06_gap_between_levels_at_gamma_ev": 0.564, "failures": [], "structure_from_the_learned_potential": {"cubic_cell_side_angstrom": 14.001, "positions_angstrom": {"Ge": [[0.904, 3.251, 10.766], [2.197, 1.584, 1.864], [3.434, 4.306, 8.56], [5.531, 5.496, 9.525], [0.828, 2.853, 3.354], [0.967, 5.203, 3.787], [0.367, 6.377, 1.735], [13.756, 3.641, 6.95], [8.989, 13.545, 1.023], [12.079, 11.292, 5.034], [9.076, 13.107, 10.583], [11.895, 1.423, 13.426], [12.162, 9.458, 1.798], [4.932, 2.391, 4.827], [11.426, 4.36, 4.217], [0.949, 4.716, 8.82], [2.479, 7.734, 10.646], [3.323, 3.59, 6.214], [8.209, 1.335, 11.33], [10.606, 6.909, 12.843], [2.77, 12.005, 1.174], [9.875, 10.259, 2.128], [13.405, 7.808, 4.977], [9.768, 11.649, 4.179], [12.8, 13.536, 9.676], [10.377, 4.905, 0.42], [2.9, 12.122, 5.651], [11.689, 6.272, 7.53], [13.438, 1.335, 11.38], [1.651, 8.709, 4.256], [12.094, 0.396, 3.138]], "Si": [[12.283, 3.459, 0.619], [1.075, 13.661, 0.917], [11.304, 12.268, 11.049], [3.71, 12.501, 3.394], [6.751, 12.97, 1.615], [1.883, 4.122, 12.774], [5.893, 1.102, 1.716], [13.108, 5.456, 5.503], [13.969, 4.911, 13.884], [5.994, 11.957, 3.62], [9.797, 13.893, 3.271], [12.449, 7.366, 2.776], [8.068, 8.7, 2.144], [12.53, 2.725, 2.845], [13.107, 9.851, 8.656], [9.363, 13.721, 8.217], [12.316, 9.397, 6.455], [10.079, 5.102, 9.014], [9.4, 1.33, 13.476], [11.634, 0.182, 7.546], [12.731, 13.626, 0.847], [6.902, 1.248, 5.65], [8.622, 4.167, 7.37], [9.673, 11.47, 0.126], [4.055, 0.842, 3.161], [12.639, 13.549, 5.441], [11.674, 2.491, 7.376], [7.535, 2.631, 2.501], [8.746, 1.729, 4.327], [1.297, 2.413, 5.623], [2.953, 2.259, 13.684], [11.851, 11.948, 13.36], [1.807, 10.049, 0.074], [7.784, 10.534, 13.002], [5.307, 1.984, 13.585], [10.637, 5.888, 2.574], [6.457, 12.971, 5.734], [8.605, 3.297, 0.512], [10.031, 3.192, 5.738]], "Te": [[6.607, 4.134, 13.172], [0.663, 11.72, 9.363], [7.481, 8.088, 13.732], [2.428, 7.872, 1.188], [10.115, 8.271, 6.912], [11.088, 2.924, 9.819], [3.617, 5.828, 12.244], [1.779, 0.208, 12.496], [6.659, 5.575, 6.959], [4.612, 7.945, 9.06], [7.546, 10.919, 10.523], [13.942, 10.876, 3.168], [1.007, 13.979, 6.42], [8.485, 11.788, 6.757], [11.035, 9.951, 10.078], [5.789, 4.274, 3.256], [3.134, 5.957, 4.954], [8.901, 6.386, 10.779], [3.129, 10.025, 11.956], [4.643, 12.802, 7.459], [13.218, 9.738, 13.349], [7.612, 1.759, 8.091], [2.069, 9.903, 6.598], [2.876, 1.939, 9.573], [5.601, 11.332, 0.111], [8.487, 6.687, 3.551], [13.032, 6.093, 11.903], [0.016, 7.314, 8.641], [5.823, 0.323, 11.796], [6.304, 9.46, 3.839]]}}, "structure_relaxed_by_dft": {"cubic_cell_side_angstrom": 13.99, "positions_angstrom": {"Ge": [[0.746, 3.37, 10.832], [2.194, 1.577, 1.821], [3.508, 4.359, 8.594], [5.652, 5.544, 9.503], [0.882, 2.867, 3.338], [1.051, 5.209, 3.801], [0.37, 6.407, 1.783], [13.731, 3.636, 6.909], [8.988, 13.547, 1.05], [12.235, 11.314, 5.178], [9.05, 13.077, 10.518], [11.871, 1.39, 13.431], [12.113, 9.468, 1.947], [4.921, 2.351, 4.774], [11.45, 4.381, 4.232], [1.003, 4.666, 8.77], [2.445, 7.773, 10.515], [3.401, 3.586, 6.238], [8.196, 1.352, 11.248], [10.59, 6.908, 12.845], [2.809, 11.959, 1.118], [9.801, 10.276, 2.251], [13.424, 7.806, 5.053], [9.997, 11.787, 4.224], [12.774, 13.548, 9.686], [10.368, 4.893, 0.414], [2.918, 12.049, 5.681], [11.579, 6.191, 7.492], [13.412, 1.34, 11.403], [1.656, 8.764, 4.266], [12.148, 0.412, 3.16]], "Si": [[12.287, 3.441, 0.627], [1.12, 13.642, 0.875], [11.279, 12.259, 11.044], [3.653, 12.457, 3.356], [6.744, 12.939, 1.57], [1.874, 4.17, 12.787], [5.884, 1.078, 1.668], [13.205, 5.456, 5.43], [13.974, 4.904, 13.958], [5.933, 11.905, 3.531], [9.822, 13.976, 3.267], [12.43, 7.353, 2.85], [8.023, 8.668, 2.275], [12.558, 2.745, 2.853], [13.09, 9.806, 8.709], [9.385, 13.635, 8.106], [12.289, 9.353, 6.529], [9.95, 5.109, 9.045], [9.381, 1.295, 13.419], [11.649, 0.242, 7.535], [12.785, 13.61, 0.861], [6.931, 1.212, 5.557], [8.55, 4.196, 7.354], [9.717, 11.475, 0.194], [4.044, 0.807, 3.105], [12.771, 13.591, 5.502], [11.62, 2.542, 7.367], [7.511, 2.645, 2.427], [8.759, 1.815, 4.272], [1.359, 2.427, 5.615], [2.931, 2.264, 13.635], [11.862, 11.932, 13.375], [1.722, 10.022, 0.068], [7.869, 10.512, 13.026], [5.282, 1.938, 13.521], [10.617, 5.883, 2.577], [6.448, 12.932, 5.598], [8.581, 3.278, 0.444], [9.988, 3.256, 5.727]], "Te": [[6.57, 4.096, 13.086], [0.645, 11.717, 9.392], [7.616, 8.065, 13.815], [2.421, 7.86, 1.146], [10.042, 8.299, 6.96], [10.985, 2.917, 9.804], [3.593, 5.847, 12.055], [1.774, 0.198, 12.408], [6.617, 5.613, 6.86], [4.746, 8.035, 9.154], [7.533, 10.877, 10.523], [13.969, 10.892, 3.235], [1.115, 0.032, 6.535], [8.503, 11.644, 6.529], [10.98, 9.926, 10.083], [5.697, 4.248, 3.149], [3.209, 5.95, 5.005], [8.752, 6.351, 10.833], [3.053, 10.009, 11.942], [4.754, 12.772, 7.442], [13.023, 9.608, 13.434], [7.586, 1.686, 8.006], [2.02, 9.863, 6.699], [2.771, 2.035, 9.583], [5.662, 11.293, 0.025], [8.498, 6.644, 3.648], [13.026, 6.01, 11.918], [13.847, 7.254, 8.767], [5.717, 0.342, 11.649], [6.115, 9.394, 3.785]]}}, "run_times": ["melt and quench on a learned NEP in LAMMPS, and an anneal on PET-MAD-S 1.6, 6 runs (100 atoms): 1,084 to 1,669 s each on 4 vCPUs (AMD EPYC).", "r²SCAN+rVV10 relaxation in VASP, 6 runs (100 atoms): 449 to 888 s each on 16 vCPUs (AMD EPYC, Intel Xeon).", "r²SCAN response to a field in VASP, 4 runs (100 atoms): 2,193 to 2,704 s each on 16 vCPUs (AMD EPYC).", "r²SCAN+rVV10 force constants in VASP, 4 runs (100 atoms): 330 to 732 s each on 16 vCPUs (AMD EPYC, Intel Xeon).", "r²SCAN+rVV10 elastic constants in VASP, 6 runs (100 atoms): 558 to 987 s each on 16 vCPUs (AMD EPYC, Intel Xeon).", "HSE06 levels in VASP, 4 runs (100 atoms): 73 to 186 s each on 16 vCPUs (AMD EPYC, Intel Xeon).", "r²SCAN optical spectrum in VASP, 4 runs (100 atoms): 384 to 585 s each on 16 vCPUs (AMD EPYC)."]}